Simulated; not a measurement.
{"formula": "Mg5Au2Bi2", "space_group": "Cmce", "property": "plasma frequency and Fermi velocity", "method": {"name": "r²SCAN", "program": "The DFT code and BoltzTraP2 26.3.1", "known_error": "In our tests on 28 metals, its plasma frequencies missed the measured ones by 13% in the median and were mostly too high, most of all in the magnets Fe and FeSn, at 1.7 and 2.6 times the measured."}, "notes": ["BoltzTraP2 interpolated the bands from 620 irreducible k-points. The sums over the Fermi surface are at 300 K, without spin–orbit coupling. The plasma frequency is Drude's, unscreened. All electrons are taken to have one mean free path λ, which isn't calculated. Correlations that make electrons heavier are left out."], "values": {"plasma_frequency_eV": 3.46, "rms_fermi_velocity_1e5_m_per_s": 5.66, "resistivity_times_mean_free_path_1e-16_ohm_m2": 25.4, "lowest_plasma_frequency_eV": 3.26, "highest_plasma_frequency_eV": 3.76, "resistivity_times_mean_free_path_along_best_axis_1e-16_ohm_m2": 23.1, "resistivity_times_mean_free_path_along_worst_axis_1e-16_ohm_m2": 27.8}, "structure": {"cell": {"a": 15.095, "b": 7.364, "c": 7.412}, "sites": [["Mg", "4a", 0, 0, 0], ["Mg", "16g", 0.1176, 0.1605, 0.3402], ["Au", "8f", 0, 0.1382, 0.6381], ["Bi", "8d", 0.2036, 0, 0]], "relaxed_in": "r²SCAN", "starting_structure": "a calculated one from the Alexandria database"}, "ground_state": {"method": "r²SCAN", "program": "dft", "energy_above_hull_meV_per_atom": 68, "magnetic_order": "none"}, "notes_on_the_results": {"notes": ["The plasma frequency is 3.76 eV along a, 3.35 along c and 3.26 along b, with a root mean square of 3.46. On their own k-mesh, these sums have 0.33 states per eV and atom at the Fermi level.", "The resistivity times λ is 23.1 × 10⁻¹⁶ Ω m² along a, 25.7 along b and 27.8 along c, with a harmonic mean of 25.4."]}, "run_times": {"this_property": ["r²SCAN single point with band energies, 7 runs (18 atoms, 144 k-points): from 25 s (bands at 42 k-points) to 53 s (bands at 320 k-points) on 16 vCPUs (Intel Xeon), summing to 4.9 min.", "BoltzTraP2, band interpolation and Boltzmann transport, 4 runs (18 atoms): from 2 s (8 bands, 42 irreducible k-points) to 5 s (9 bands, 620 irreducible k-points) on 4 vCPUs (AMD EPYC), summing to 13 s.", "Together these used 79 vCPU-minutes."]}}